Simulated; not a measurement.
{"formula": "Tl3TiOF5", "space_group": "P1", "property": "spin–orbit splittings at the band edges", "method": {"name": "r²SCAN with spin–orbit coupling", "program": "dft", "known_error": "In our tests on 11 semiconductors with no atom heavier than tellurium, r²SCAN's split-off energies were typically 5% under the measured ones (in Carrier and Wei, arXiv:cond-mat/0403409), while its gaps are usually too narrow, and its spin splittings have had only one test against measurement (Sakano et al., arXiv:1205.3005)."}, "notes": ["The bands, and so the gap, were made self-consistent with spin–orbit coupling, with no atom moved.", "The ground state's gap with the coupling is from another run, whose band edges were sought in another way.", "Coordinates of k are in the reciprocal axes of the conventional cell.", "The remaining notes are on the crystal's structure and ground state.", "In a wide-gap oxide of Ti, V, Nb, Ta, Mo or W, the gap in r²SCAN is typically 0 to 15% below the measured edge of absorption, by our tests."], "structure": {"cell": {"a": 6.014, "b": 6.119, "c": 6.61, "alpha": 64.4, "beta": 63.58, "gamma": 60.93}, "sites": [["Tl", "1a", 0, 0, 0], ["Tl", "1a", 0.2285, 0.2534, 0.2861], ["Tl", "1a", 0.477, 0.52, 0.5585], ["Ti", "1a", 0.7595, 0.7709, 0.7658], ["O", "1a", 1.0018, 0.9044, 0.6442], ["F", "1a", 0.4627, 0.606, 0.916], ["F", "1a", 0.4771, 0.046, 0.9048], ["F", "1a", 0.6192, 0.9245, 0.505], ["F", "1a", 0.8355, 0.5791, 0.0596], ["F", "1a", 0.9813, 0.4615, 0.6578]], "relaxed_in": "r²SCAN", "starting_structure": "a guess, made by putting other elements into another crystal's structure, and relaxing or resizing it with learned potentials"}, "values": {"r²SCAN_gap_without_the_coupling_eV": 3.76, "r²SCAN_gap_with_the_coupling_eV": 3.64, "valence_top_at": "zone-boundary point k = (0, 0.5, 0)", "conduction_bottom_at": "near k = (0.5, 0.27, 0.75)", "valence_spin_splitting_meV": 0, "valence_spin_splitting_coefficient_α_eV_Å": "under 0.05", "conduction_spin_splitting_meV": 40}, "ground_state": {"method": "r²SCAN", "program": "dft", "energy_above_hull_meV_per_atom": 0, "magnetic_order": "none"}, "notes_on_the_results": {"notes": ["Without the coupling, neither edge is a threefold level that lies clear of the other bands, so no split-off energy is given.", "Spins at the valence edge: the band's two branches lie within 1 meV of each other. Near the zone-boundary point k = (0, 0.5, 0) they have no splitting that is linear in k, or one with a coefficient under 0.05 eV Å. The fit gives about 0.011, which is too small to be resolved here.", "Spins at the conduction edge: the band's two branches lie 40 meV apart, with their spins roughly along [1 0 −3]. The edge is a valley away from the k-points at which time reversal makes them meet, so it has no linear coefficient. Of such points the band comes nearest to the edge at the zone-boundary point k = (0.5, 0, 0), 71 meV higher, near which its branches part by 2αk, with α of 0.12 eV Å roughly along [2 −1 2], 0.05 roughly along [0 3 −1], and next to nothing at right angles to both."]}, "run_times": {"this_property": ["r²SCAN+SOC single point with band energies (10 atoms, 60 k-points, with a search for the band edges over many further k-points): 44 s on 16 vCPUs (Intel Xeon)."]}}